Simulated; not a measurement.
{"series": "Binding of C₂H₃O₂⁻, to give M(I) with 2 × acetate, at a net charge of −1", "what_changes": "the element M", "about": "These values are gathered from the members' own records, and the series may have further members that aren't given here. A pair of members is compared in the methods that have both. The methods disagree on it if two put it in opposite orders, each by more than any stated margin, and it's otherwise too close to tell if one is within that margin. Signs are counted likewise. A percentage is null where the mean size is within the margin. Agreement between methods doesn't show that they're right.", "quantities": [{"quantity": "log₁₀ K of binding, with 12 outer waters", "methods_and_checks": ["Single points in def2-TZVPD and SMD water, with any CCSD(T) in a local approximation (DLPNO) and near its basis limit, on B3LYP-D4's structures and vibrations of the lowest forms that a learned potential proposed, at 25 °C. Any CCSD(T) has ωB97M-V's outer waters. All methods share their arrangements, which scatter by about 6 kJ/mol a solute, so small differences between members may be chance. Against 553 binding constants that were measured, or follow from measured constants, ωB97M-V's values with 12 outer waters were 2.5 powers of ten off on average (50% of their mean size), with a mean error of +1.8. The other methods' average misses were: PBE0-D3(BJ) 3.3, r²SCAN-D4 2.9, CCSD(T) 2.5 (on 131). Between like-charged cases that differ only in the ion or the ligand, the 2741 changes were off by 67% of their measured mean size, and 92% of the 1754 of a power of ten or more had the right sign. Within one oxidation state, the 2708 changes were off by 67% of their measured mean size, and 92% of the 1736 of a power of ten or more had the right sign. The check of ωB97M-V, whose marks were 2 powers of ten, 50% and 85%, was missed."], "members": [{"member": "Cu", "note": "[Cu(C₂H₃O₂)(H₂O)] + C₂H₃O₂⁻ ⇌ [Cu(C₂H₃O₂)₂]⁻ + H₂O.", "ωB97M-V": 0.8, "PBE0-D3(BJ)": 1.2, "r²SCAN-D4": 0.2, "CCSD(T)": 1.3}, {"member": "Ag", "note": "[Ag(C₂H₃O₂)(H₂O)₂] + C₂H₃O₂⁻ ⇌ [Ag(C₂H₃O₂)₂(H₂O)]⁻ + H₂O.", "ωB97M-V": 0.0, "PBE0-D3(BJ)": -0.4, "r²SCAN-D4": 0.2}, {"member": "Au", "note": "[Au(C₂H₃O₂)(H₂O)] + C₂H₃O₂⁻ ⇌ [Au(C₂H₃O₂)₂]⁻ + H₂O.", "ωB97M-V": 1.6, "PBE0-D3(BJ)": 1.4, "r²SCAN-D4": 0.9, "CCSD(T)": 2.4}], "agreement": {"margin": 0.5, "all methods": {"on_each_member's_sign": {"agree": 1, "disagree": 0, "too_close_to_tell": 2}, "on_each_pair's_order": {"agree": 1, "disagree": 0, "too_close_to_tell": 2}}, "PBE0-D3(BJ) against ωB97M-V": {"on_each_member's_sign": {"agree": 2, "disagree": 0, "too_close_to_tell": 1}, "on_each_pair's_order": {"agree": 2, "disagree": 0, "too_close_to_tell": 1}, "mean_difference": -0.0667, "mean_absolute_difference_as_percent_of_the_mean_size": 41.7, "mean_absolute_difference_in_changes_between_members_as_percent_of_their_mean_size": 50.0}, "r²SCAN-D4 against ωB97M-V": {"on_each_member's_sign": {"agree": 1, "disagree": 0, "too_close_to_tell": 2}, "on_each_pair's_order": {"agree": 2, "disagree": 0, "too_close_to_tell": 1}, "mean_difference": -0.367, "mean_absolute_difference_as_percent_of_the_mean_size": 62.5, "mean_absolute_difference_in_changes_between_members_as_percent_of_their_mean_size": 56.3}, "CCSD(T) against ωB97M-V": {"on_each_member's_sign": {"agree": 2, "disagree": 0}, "on_each_pair's_order": {"agree": 1, "disagree": 0}, "mean_difference": 0.65, "mean_absolute_difference_as_percent_of_the_mean_size": 54.2, "mean_absolute_difference_in_changes_between_members_as_percent_of_their_mean_size": 37.5}}}, {"quantity": "log₁₀ K of binding, with no outer waters", "methods_and_checks": ["Single points in def2-TZVPD and SMD water, with any CCSD(T) in a local approximation (DLPNO) and near its basis limit, on B3LYP-D4's structures and vibrations of the lowest forms that a learned potential proposed, at 25 °C. Each species' form was chosen by ωB97M-V, allowing for outer waters, and so needn't be its lowest without them, or in another method. Against 553 binding constants that were measured, or follow from measured constants, ωB97M-V's values with no outer waters were 9.3 powers of ten off on average (185% of their mean size), with a mean error of +9.3. The other methods' average misses were: PBE0-D3(BJ) 10.0, r²SCAN-D4 10.1, LC-ωPBE-D3(BJ) 10.4, CCSD(T) 9.1 (on 188). Between like-charged cases that differ only in the ion or the ligand, the 2741 changes were off by 121% of their measured mean size, and 93% of the 1754 of a power of ten or more had the right sign. Within one oxidation state, the 2708 changes were off by 120% of their measured mean size, and 93% of the 1736 of a power of ten or more had the right sign. The check of ωB97M-V, whose marks were 2 powers of ten, 50% and 85%, was missed."], "members": [{"member": "Cu", "note": "[Cu(C₂H₃O₂)(H₂O)] + C₂H₃O₂⁻ ⇌ [Cu(C₂H₃O₂)₂]⁻ + H₂O.", "ωB97M-V": 5.2, "PBE0-D3(BJ)": 5.4, "r²SCAN-D4": 6.5, "LC-ωPBE-D3(BJ)": 5.4, "CCSD(T)": 5.7}, {"member": "Ag", "note": "[Ag(C₂H₃O₂)(H₂O)₂] + C₂H₃O₂⁻ ⇌ [Ag(C₂H₃O₂)₂]⁻ + 2 H₂O.", "ωB97M-V": 5.1, "PBE0-D3(BJ)": 5.9, "r²SCAN-D4": 6.5, "LC-ωPBE-D3(BJ)": 5.8, "CCSD(T)": 6.6}, {"member": "Au", "note": "[Au(C₂H₃O₂)(H₂O)] + C₂H₃O₂⁻ ⇌ [Au(C₂H₃O₂)₂]⁻ + H₂O.", "ωB97M-V": 7.3, "PBE0-D3(BJ)": 7.8, "r²SCAN-D4": 8.7, "LC-ωPBE-D3(BJ)": 7.4, "CCSD(T)": 8.0}], "agreement": {"margin": 0.5, "all methods": {"on_each_member's_sign": {"agree": 3, "disagree": 0}, "on_each_pair's_order": {"agree": 2, "disagree": 0, "too_close_to_tell": 1}}, "PBE0-D3(BJ) against ωB97M-V": {"on_each_member's_sign": {"agree": 3, "disagree": 0}, "on_each_pair's_order": {"agree": 2, "disagree": 0, "too_close_to_tell": 1}, "mean_difference": 0.5, "mean_absolute_difference_as_percent_of_the_mean_size": 8.5, "mean_absolute_difference_in_changes_between_members_as_percent_of_their_mean_size": 27.3}, "r²SCAN-D4 against ωB97M-V": {"on_each_member's_sign": {"agree": 3, "disagree": 0}, "on_each_pair's_order": {"agree": 2, "disagree": 0, "too_close_to_tell": 1}, "mean_difference": 1.37, "mean_absolute_difference_as_percent_of_the_mean_size": 23.3, "mean_absolute_difference_in_changes_between_members_as_percent_of_their_mean_size": 4.5}, "LC-ωPBE-D3(BJ) against ωB97M-V": {"on_each_member's_sign": {"agree": 3, "disagree": 0}, "on_each_pair's_order": {"agree": 2, "disagree": 0, "too_close_to_tell": 1}, "mean_difference": 0.333, "mean_absolute_difference_as_percent_of_the_mean_size": 5.7, "mean_absolute_difference_in_changes_between_members_as_percent_of_their_mean_size": 27.3}, "CCSD(T) against ωB97M-V": {"on_each_member's_sign": {"agree": 3, "disagree": 0}, "on_each_pair's_order": {"agree": 2, "disagree": 0, "too_close_to_tell": 1}, "mean_difference": 0.9, "mean_absolute_difference_as_percent_of_the_mean_size": 15.3, "mean_absolute_difference_in_changes_between_members_as_percent_of_their_mean_size": 45.5}}}, {"quantity": "the product's shortest bond from the centre to that ligand, in Å", "methods_and_checks": ["B3LYP-D4 in C-PCM water, with no outer waters. Each species' form was chosen by ωB97M-V, allowing for outer waters, and so needn't be its lowest without them, or in another method."], "members": [{"member": "Cu", "note": "In [Cu(C₂H₃O₂)₂]⁻.", "B3LYP-D4": 1.879}, {"member": "Ag", "note": "In [Ag(C₂H₃O₂)₂]⁻.", "B3LYP-D4": 2.129}, {"member": "Au", "note": "In [Au(C₂H₃O₂)₂]⁻.", "B3LYP-D4": 2.04}]}]}